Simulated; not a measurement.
{"formula": "Cu2ZnSiSe4", "space_group": "Pmn2_1", "property": "point defect", "of": {"defect": "Mg on Cu's site"}, "method": {"name": "r²SCAN supercell at one k-point, searched from several starting structures in PBEsol, corrected for its size, and set against HSE06's band edges, with the energies of the states that are stable or nearly so from a larger supercell of 160 atoms", "program": "VASP 6.6.1, with our DFT code for the band edges and the permittivity, and pydefect 0.10.1 for the correction", "known_error": "Twenty donors' levels were 0.15 eV from measured ones on average, but the seven deeper than 0.1 eV were 0.4 off and the worst 1.4; formation energies were 0.5 eV off for Schottky and Frenkel pairs, nearly all in halides, and a like calculation of neutral oxygen vacancies was 0.8 eV off; those tests had no larger supercell."}, "notes": ["Charges from +1 to −1 were calculated, in a supercell of 64 atoms whose images lie 12.1 Å apart. There, at one mean-value k-point, away from Γ, VASP relaxed twelve defect structures with PBEsol, and then, with r²SCAN, the best at each charge that the defect held. A relaxation stops, often at its first step in the second functional, once it is predicted to gain under 4 meV more in the first or 8 meV in the second, and that gain is counted. One that runs out of steps may have up to 50 meV left. The size correction (after Kumagai and Oba) uses a static permittivity of 9.5 to 10.4 by axis.", "Only the nearest neighbours are listed, so longer bonds may be left out.", "The remaining notes are on the crystal's structure and ground state.", "r²SCAN puts Cu's and Ag's filled d levels too high, so such a compound's gap is typically 0.6 to 1.1 eV too narrow, and can close."], "caution": "Some of these results are doubtful; see the notes after them.", "values": {"host_band_gap_eV": 1.68, "stable_charges": [1, 0], "transition_levels": [{"charges": "+1/0", "above_valence_band_eV": 1.66, "below_conduction_band_eV": 0.02, "kind": "shallow donor"}], "formation_energy_with_fermi_level_at_valence_band_top_eV": {"+1": 0.14, "0": 1.8}, "formation_energy_with_fermi_level_in_mid_gap_eV": 0.98, "growth_for_these_energies": {"favours_the_defect": "most", "chemical_potentials_from_elements_at_0_K_eV": {"Mg": -2.38, "Cu": -0.02}, "in_equilibrium_with": ["solid Cu₄Si from our own calculations", "solid ZnSe from the Materials Project", "solid SiSe₂ (structure by analogy)", "solid Mg₂SiSe₄ from the Materials Project"]}}, "structure": {"cell": {"a": 7.738, "b": 6.772, "c": 6.452}, "sites": [["Cu", "4b", 0.2478, 0.1732, 0], ["Zn", "2a", 0, 0.3484, 0.4898], ["Si", "2a", 0, 0.6687, 0.9899], ["Se", "2a", 0, 0.3493, 0.8726], ["Se", "2a", 0, 0.6813, 0.3471], ["Se", "4b", 0.2399, 0.8369, 0.8703]], "relaxed_in": "r²SCAN", "starting_structure": "a calculated one from the Materials Project"}, "ground_state": {"method": "r²SCAN", "program": "our DFT code", "energy_above_hull_meV_per_atom": 4, "magnetic_order": "none"}, "notes_on_the_results": {"notes": ["Aligned by the mean electrostatic potential, HSE06's valence-band top lies 0.59 eV below r²SCAN's, and its conduction-band bottom 0.16 eV above r²SCAN's, whose gap is 0.92 eV with the supercell's settings. Unless it is said below, a deep level stays put while those edges move, so its depth changes by that edge's shift.", "With r²SCAN, VASP also relaxed the states that are stable or nearly so in a larger supercell, of 160 atoms whose images lie 15.5 Å apart, and corrected them likewise. That changed their energies by 0.00 eV at +1. The results include those changes, while the structures and any other state's energy are the first cell's. Counting from the valence-band top, the first cell alone gave (+1/0) shallow, about 0.021 eV from the conduction-band bottom by a hydrogen-like model.", "The level (+1/0) is shallow: no deeper state of its electron was found by a search that began in PBEsol, and a hydrogen-like model with a calculated band mass of 0.16 free-electron masses binds it by roughly 0.021 eV.", "At a charge of +1, it has 4 Se at 2.52 Å, where Cu had 4 Se at 2.39 to 2.43 Å.", "These energies put the crystal 4 meV per atom above its competing phases of other formulas, which is within the functional's error, so it is taken as level with them, which narrows the chemical potentials' range or fixes them.", "At a charge of −1 the extra electrons spread widely from each of the search's usual starting structures that settled in PBEsol, whose conduction band lies too low. So four distorted starting structures were relaxed again at a k-point where that band lies 0.60 eV higher. None gave a settled structure with those electrons localised in the gap. A DX centre isn't ruled out.", "Another form of this crystal is 4 meV per atom lower, so this one may be unstable to a distortion that this supercell can't hold."]}, "run_times": {"this_property": ["Our DFT code, r²SCAN single point (16 atoms, 36 k-points): 20 s on 4 vCPUs (AMD EPYC).", "Our DFT code, HSE06 single point with band energies (16 atoms, 54 k-points, bands at 3 k-points): 4.3 min on 16 vCPUs (AMD EPYC).", "Our DFT code, r²SCAN single point with band energies (16 atoms, 54 k-points, bands at 4 k-points): 31 s on 4 vCPUs (Intel Xeon).", "Our DFT code, r²SCAN DFPT Γ-point phonons, permittivity and Born charges with their ground state (16 atoms, 72 k-points, further k-points of its own for the field's response): 24 min on 4 vCPUs (Intel Xeon Platinum 8259CL).", "pydefect, finite-size charge corrections, 12 runs: 2 to 3 s each on 4 vCPUs, summing to 26 s.", "Its runs, timed or not, include those on the perfect crystal, and any on an element, but not those behind its hull of competing phases."]}}